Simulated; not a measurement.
{"formula": "NaTi2Cl6", "space_group": "C2/m", "property": "magnetic ground state among collinear orders", "method": {"name": "r²SCAN+U (U = 1.4 eV on Ti)", "program": "dft", "known_error": "On oxides and halides with a U in our tests, it told rightly whether a magnet has a net moment or is an antiferromagnet in 158 of 184, missed measured ordered moments by 0.3 μB on average, and gave an order to 10 of 11 that really have none. Its competing phases and elements may have used any of our builds. Put on one zero, their energies agreed within 0.13 meV per atom in nine of ten, but about one magnetic run in fifty ended in another state."}, "notes": ["The moments are spins alone, and a site's is that within a sphere whose radius is about 0.4 of its atom's shortest bond.", "In our tests on five chlorides and bromides, the gap in r²SCAN with a U was up to 1.5 eV too narrow.", "With a U, an order of the d orbitals can distort a crystal far more than it really does."], "caution": "Some of these results are doubtful; see the notes after them.", "values": {"magnetic_order": "ferromagnetic", "kind_of_order_is_decided_in_this_method": false, "net_moment_μB_per_formula_unit": 3.0, "magnetisation_T": 0.16, "site_moments_μB": {"Ti": 1.2}, "list_of_orders": [{"order": "parallel spins", "energy_meV_per_magnetic_atom": 0}, {"order": "spins opposed in none of the Ti–Ti pairs at 3.44 Å, none at 3.76 Å, all at 6.24 Å and half at 7.27 Å", "energy_meV_per_magnetic_atom": 0.1}, {"order": "spins opposed in none of the Ti–Ti pairs at 3.44 Å, half at 3.76 Å, half at 6.24 Å and all at 7.27 Å", "energy_meV_per_magnetic_atom": 1.1}, {"order": "spins opposed in none of the Ti–Ti pairs at 3.44 Å, half at 3.76 Å, half at 6.24 Å and half at 7.27 Å", "energy_meV_per_magnetic_atom": 1.1}, {"order": "spins opposed in all of the Ti–Ti pairs at 3.44 Å, none at 3.76 Å, none at 6.24 Å and half at 7.27 Å", "energy_meV_per_magnetic_atom": 120}]}, "structure": {"cell": {"a": 6.411, "b": 10.788, "c": 6.236, "beta": 90.29}, "sites": [["Na", "2a", 0, 0, 0], ["Ti", "4h", 0, 0.3407, 0.5], ["Cl", "4i", 0.3585, 0, 0.741], ["Cl", "8j", 0.1734, 0.1746, 0.2795]], "relaxed_in": "r²SCAN+U (U = 1.4 eV on Ti)", "starting_structure": "a calculated one from the Alexandria database"}, "ground_state": {"method": "r²SCAN+U", "program": "dft", "energy_above_hull_meV_per_atom": 0}, "notes_on_the_results": {"notes": ["By their coarse meshes of k-points, the list's energies can be several meV off.", "The crystal's relaxation began in space group P-31m with 9 atoms in the primitive cell, and didn't keep that symmetry.", "The magnetic order is undecided, since the lowest states are too close to rank with confidence. One of them has opposed spins and no net moment, and the values are for another.", "This is the lowest state found from 16 collinear starts. The list's distances and energies, per Ti, are from rougher runs with fewer k-points, on the structure relaxed from parallel spins. With the full k-points, and relaxed only where that promised a gain, the best other state lies 0.1 meV per Ti higher. In the rougher runs, an opposed order at +1.1 meV per Ti has a gap in r²SCAN+U that is 0.13 eV wider than parallel spins'. The list leaves out further states, from +1.2 up. In the list, the state at +120 is a metal.", "The electrons with a U may settle in several states, and this is the lowest that a search found in this cell. The orbitals with a U have less symmetry than the starting structure, and the atoms were free to follow. A run that starts from free atoms' orbitals, with high parallel spins, ends instead in a metal. That lies 24 meV per atom above the lowest state that a search of the orbitals finds, with both on a starting guess that a learned potential had relaxed and DFT hadn't."]}}